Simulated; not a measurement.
{"formula": "NaTbP2S6", "space_group": "P-1", "property": "orbital make-up of the electronic states", "method": {"name": "r²SCAN, with Löwdin's projections of the states", "program": "our DFT code", "known_error": "In our tests on 61 crystals, our DFT code and VASP agreed within 0.05 eV on a centre and 1 point on a share nine times in ten, but another choice of orbitals often changes a share by 10 to 60% of itself, and typically moves a centre by 0.1 eV, or by 0.3 for an early metal's d and 0.7 for a metal's p."}, "notes": ["Our DFT code projects the states on free atoms' orbitals, made orthogonal by Löwdin's method, and our own script averages over energy, so counts and shares are approximate.", "A shell's centre is the mean energy of the middle 80% of its filled states, over all its element's atoms, and its marks are the means around their 10% and 90% points. Its count includes its share of the bonds, so a formally empty shell has one too.", "Energies are from the valence-band top, and states are counted down to −17 eV. A shell may have gaps between its marks, so its centre is a mean and needn't be a level. Weight in a distant band can pull a mark far out, and the centre too.", "The shares of the highest filled and the lowest empty state are means over any states that are degenerate with them. Those within 0.3 eV can differ, since a flatter band nearby can outweigh that state.", "The rest of the states lies in shells that aren't named, such as most elements' outer s, or in no orbital, as between the atoms. Most metals' empty p shells aren't projected on, so their neighbours' counts and shares take in part of that weight.", "The d shell of Tb is wide enough to take in part of the neighbours' states, so its weight in the filled states can be too high.", "The remaining notes are on the crystal's structure and ground state.", "Tb is calculated as trivalent, with its 4f electrons held in the core, so their moment and levels are left out. Its PAW file is pslibrary's, regenerated with an added f projector that was set by agreement with VASP.", "The gap in r²SCAN is usually too narrow, but the 4f levels that are left out, above all Pr's and Tb's, can really lie inside a wide gap, and make the real one narrower still."], "structure": {"cell": {"a": 6.945, "b": 7.171, "c": 9.165, "alpha": 87.12, "beta": 87.93, "gamma": 87.78}, "sites": [["Na", "2i", 0.0302, 0.1015, 0.223], ["Tb", "2i", 0.4789, 0.6186, 0.2484], ["P", "2i", 0.1474, 0.5393, 0.5289], ["P", "2i", 0.4344, 0.8925, 0.9356], ["S", "2i", 0.1456, 0.5346, 0.7497], ["S", "2i", 0.1957, 0.7889, 0.4285], ["S", "2i", 0.2068, 0.8008, 0.0599], ["S", "2i", 0.3327, 0.3368, 0.4525], ["S", "2i", 0.3574, 0.3168, 0.0618], ["S", "2i", 0.3724, 0.0181, 0.7412]], "relaxed_in": "r²SCAN", "starting_structure": "a calculated one from the Open Quantum Materials Database"}, "values": {"filled_shells": {"Tb 5d": {"electrons_per_atom": 1.7, "centre_eV": null, "lower_mark_eV": null, "upper_mark_eV": -0.8}, "P 3p": {"electrons_per_atom": 2.9, "centre_eV": null, "lower_mark_eV": null, "upper_mark_eV": -2.8}, "S 3p": {"electrons_per_atom": 4.6, "centre_eV": -2.2, "lower_mark_eV": -5.5, "upper_mark_eV": -0.5}}, "shares_within_0.3_eV_of_the_valence_band_top_percent": {"S 3p": 91, "P 3p": 3, "Tb 5d": 2, "the rest": 4}, "shares_within_0.3_eV_of_the_conduction_band_bottom_percent": {"Tb 5d": 41, "S 3p": 21, "P 3p": 13, "the rest": 25}, "shares_of_the_highest_filled_state_percent": {"S 3p": 95, "P 3p": 2, "the rest": 4}, "shares_of_the_lowest_empty_state_percent": {"Tb 5d": 35, "S 3p": 24, "P 3p": 16, "the rest": 25}}, "ground_state": {"method": "r²SCAN", "program": "our DFT code", "energy_above_hull_meV_per_atom": 0, "magnetic_order_without_4f_moments": "none"}, "notes_on_the_results": {"notes": ["Part of Tb 5d lies far down, among the s bands, which pull its lower mark down to −11.8 eV, and can pull its centre too, which comes out at −3.24 eV, so neither is given as a value.", "Part of P 3p lies far down, among the s bands, which pull its lower mark down to −12.8 eV, and can pull its centre too, which comes out at −7.07 eV, so neither is given as a value."]}, "run_times": {"this_property": ["Our DFT code, r²SCAN single point with density of states (20 atoms, 48 k-points, 384-point k-mesh for the density of states): 55 s on 16 vCPUs (AMD EPYC)."]}}